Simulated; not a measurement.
{"fragment": "cyclo[CH(SiI3)CHCHCHCH]", "formula": "SiC5H5I3", "face": "tetragonal MoSi₂(112)", "about": "Part of a network of reactions for the thermal atomic layer deposition of MoSi2 on itself. The slab was cut from the crystal at rev-vdW-DF2's lattice (a = 3.215, c = 7.867 Å), and is 8.3 Å thick, with its lowest 57% of atoms held and Si outermost. In rev-vdW-DF2 it had the lowest surface energy of 19 endings of 9 low-index faces that aren't polar, each in its smallest cell, at chemical potentials midway between those of the film's equilibria with its two neighbouring solids. In rev-vdW-DF2's tests of this slab with Cl, CO and an adatom, a finer k-mesh than the energies' moved an energy of adsorption by up to 0.02 eV (1.8%), a wider cell (where the site was the same) by 0.03 eV (2.3%), and more held layers by 0.09 eV (7.4%), where the percentages are of those energies' mean size. Its outer atoms shift off their symmetric places, in patterns that lie within 0.02 eV a cell of one another. The film is taken to be this form of the crystal, though it may grow in another, or be amorphous.", "method": "Plane-wave PAW DFT. rev-vdW-DF2 made the structures and vibrations, from starts that learned potentials proposed, and r²SCAN+rVV10, optB88-vdW and RPBE are single points on those structures. optB88-vdW is close kin to rev-vdW-DF2, so their agreement shows little, and RPBE has no dispersion, so it binds large fragments too weakly. A star marks what is adsorbed. Each fragment is alone in its cell on a clean face, where a film that grows is crowded and rough. Energies are electronic, with no zero-point energy unless they say so. The slab is Mo24Si60, with its lowest 48 atoms held, in a cell of 1.24 nm² by 27.5 Å, with a dipole correction. Its k-mesh is 2×2 shifted for structures and 3×3 for energies, which are extrapolated from a Gaussian smearing of 0.2 eV. Each energy had a search for lower electronic states. rev-vdW-DF2's also tested for a magnet, and the other methods have spin only where it found one. Free molecules and solids were relaxed in rev-vdW-DF2 too, in cells and meshes of their own, and each method has one cutoff for them and the slab. Atoms count as bonded within 1.22 times the sum of their covalent radii plus 0.1 Å, and hollows of different stacking aren't told apart. Wavenumbers are with the slab held still, so by the reduced mass the stretch of a bond to one of its atoms is too low, by up to about half where that atom is much the lighter.", "search": "The learned potential PET-MAD relaxed 112 starts, which were made by bringing the free molecule down onto the face, so a form that lies behind a barrier isn't among them. It then tried 96 changes to the lowest. Another learned potential relaxed 144 more starts. DFT relaxed 3 of the proposed structures.", "known_errors": ["Against 9 binding energies of H, O and small molecules on Ru, Rh and Ir, derived from measurements, the mean absolute error was 0.33 eV (29% of the mean size) in rev-vdW-DF2, 0.49 (43%) in r²SCAN+rVV10, 0.33 (29%) in optB88-vdW and 0.29 (25%) in RPBE. In rev-vdW-DF2, all of them were too strong. RPBE's error is mostly that of NH₃ and two alkanes, which it binds too weakly or not at all. In rev-vdW-DF2, 7 differences between them of over 0.2 eV (0.61 on average) were 25% off, and 100% had the right sign. So rev-vdW-DF2 missed our pass mark (0.2 eV and 25%, with differences under 50% off and 85% right in sign). Trends between faces are barely tested. No measured case had a halogen, a precursor or a large ligand, or was on Mo or a compound.", "A random 75 early fragments were searched again, about three times as hard and from another seed. In rev-vdW-DF2 that found a state over 0.1 eV lower (3% of a mean formation energy) in 6 of them, by at most 0.8 eV. The larger ones among them had had about 50 to 65 starts on PET-MAD, where later ones have 112."], "adsorption_energy_eV": {"reaction": "cyclo[CH(SiI3)CHCHCHCH](g) → cyclo[CH(SiI3)CHCHCHCH]*", "rev-vdW-DF2": -2.15, "r²SCAN+rVV10": -2.24, "optB88-vdW": -2.23, "RPBE": -0.56, "range": "1.68 eV, 94% of their mean size (0.09 eV without RPBE)", "signs": "agree"}, "formation_energy_eV": {"reaction": "3 HI(g) + SiH4(g) + 5 CH4(g) → cyclo[CH(SiI3)CHCHCHCH]* + 11 H2(g)", "rev-vdW-DF2": 1.66, "r²SCAN+rVV10": 2.25, "optB88-vdW": 1.48, "RPBE": 4.32, "range": "2.84 eV, 117% of their mean size (0.77 eV without RPBE)", "signs": "agree"}, "desorption": {"about": "Whole, by detailed balance with an ideal gas, assuming that every collision sticks with no barrier, on 15 sites a nm². It may react sooner. The adsorbate's atoms vibrate harmonically on a rigid slab, with imaginary modes and those under 50 cm⁻¹ raised to that, which understates the entropy of what is loosely bound.", "°C": [200, 300, 400], "rev-vdW-DF2_zero_point_change_on_adsorbing_eV": 0.02, "free_energy_of_adsorption_at_10_Pa_eV": {"rev-vdW-DF2": [-0.55, -0.22, 0.1], "r²SCAN+rVV10": [-0.64, -0.31, 0.01], "optB88-vdW": [-0.63, -0.31, 0.02]}, "log10_rate_constant_per_s": {"rev-vdW-DF2": [-2.3, 1.6, 4.3], "r²SCAN+rVV10": [-3.3, 0.8, 3.6], "optB88-vdW": [-3.2, 0.8, 3.6], "range": [1.0, 0.8, 0.7]}, "unbound_at_this_structure_or_too_weakly_bound_for_a_rate_in": ["RPBE"]}, "in_rev-vdW-DF2": {"bonded": "C to 1 Si (×2)", "bonds_to_the_slab_Å": {"C7–Si(s)": [2.0], "C13–Si(s)": [2.0]}, "own_bonds_Å": {"I1–Si2": 2.49, "Si2–I3": 2.48, "Si2–I4": 2.45, "Si2–C5": 1.89, "C5–C7": 1.56, "C7–C9": 1.49, "C9–C11": 1.35, "C5–C13": 1.56, "C11–C13": 1.49}, "bader_charge_e": -1.07, "bader_charges_e": {"I1": -0.44, "Si2": 1.94, "I3": -0.44, "I4": -0.46, "C5": -0.67, "C7": -0.52, "C9": -0.05, "C11": -0.05, "C13": -0.52}, "work_function_eV": {"clean": 4.58, "with_it": 4.38}, "largest_move_of_a_slab_atom_Å": 0.54, "wavenumbers_cm-1": "13 17 18 44 44 49 76 80 117 141 161 228 257 306 336 383 386 511 618 696 744 751 769 885 891 905 981 994 1014 1055 1093 1134 1135 1195 1232 1319 1545 2774 2929 2933 3092 3111", "poses_and_their_eV_above_it_on_the_structures_mesh": [["C to 1 Si (×2)", 0.0], ["C to 1 Si (×2)", 0.27], ["C to 1 Si (×2)", 0.55]], "structure_Å": "I1 0.00 0.00 3.43; Si2 0.35 -2.46 3.60; I3 2.79 -2.88 3.44; I4 -0.51 -3.28 5.75; C5 -0.48 -3.27 2.12; H6 0.04 -2.75 1.28; C7 -0.28 -4.81 2.05; H8 0.54 -5.19 2.70; C9 -1.63 -5.34 2.40; H10 -1.82 -6.41 2.55; C11 -2.57 -4.38 2.41; H12 -3.64 -4.55 2.58; C13 -2.02 -3.04 2.06; H14 -2.38 -2.21 2.70; Si(s) 0.21 -5.31 0.17; Si(s) -2.51 -2.57 0.18"}, "run_times": ["a search for a fragment's poses with the learned potential PET-MAD (98 atoms): 1,176 s on 16 vCPUs (Intel Xeon).", "relaxations with a learned potential, and not DFT (98 atoms): 28 s on one shared H100.", "rev-vdW-DF2 relaxation of a slab, 4 runs (84 to 98 atoms): 23 to 228 s each on 16 vCPUs (AMD EPYC, Intel Xeon).", "rev-vdW-DF2 single point on a slab, with a search for lower electronic states, 3 runs (84 to 98 atoms): 18 to 327 s each on 16 vCPUs (AMD EPYC).", "r²SCAN+rVV10 single point on a slab, with a search for lower electronic states, 2 runs (84 to 98 atoms): 123 to 750 s each on 16 vCPUs (AMD EPYC, Intel Xeon).", "optB88-vdW single point on a slab, with a search for lower electronic states, 2 runs (84 to 98 atoms): 34 to 61 s each on 16 vCPUs (AMD EPYC).", "RPBE single point on a slab, with a search for lower electronic states, 2 runs (84 to 98 atoms): 23 to 32 s each on 16 vCPUs (AMD EPYC).", "rev-vdW-DF2 force constants of an adsorbate by finite differences in the DFT code, 3 runs (98 atoms): 352 to 419 s each on 16 vCPUs (AMD EPYC)."]}